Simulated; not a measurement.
{"formula": "Na3NbSe4", "space_group": "P-43m", "property": "orbital make-up of the electronic states", "method": {"name": "r²SCAN+rVV10, with Löwdin's projections of the states", "program": "our DFT code", "known_error": "In our tests on 61 crystals, our DFT code and VASP agreed within 0.05 eV on a centre and 1 point on a share nine times in ten, but another choice of orbitals often changes a share by 10 to 60% of itself, and typically moves a centre by 0.1 eV, or by 0.3 for an early metal's d and 0.7 for a metal's p."}, "notes": ["Our DFT code projects the states on free atoms' orbitals, made orthogonal by Löwdin's method, and our own script averages over energy, so counts and shares are approximate.", "A shell's centre is the mean energy of the middle 80% of its filled states, over all its element's atoms, and its marks are the means around their 10% and 90% points. Its count includes its share of the bonds, so a formally empty shell has one too.", "Energies are from the valence-band top, and states are counted down to −17 eV. A shell may have gaps between its marks, so its centre is a mean and needn't be a level. Weight in a distant band can pull a mark far out, and the centre too.", "The shares of the highest filled and the lowest empty state are means over any states that are degenerate with them. Those within 0.3 eV can differ, since a flatter band nearby can outweigh that state.", "The rest of the states lies in shells that aren't named, such as most elements' outer s, or in no orbital, as between the atoms. Most metals' empty p shells aren't projected on, so their neighbours' counts and shares take in part of that weight.", "These states are calculated without spin–orbit coupling, which would split Se 4p.", "The remaining notes are on the crystal's structure and ground state.", "The gap in r²SCAN+rVV10 is typically 20 to 30% too narrow, by our tests."], "values": {"filled_shells": {"Nb 4d": {"electrons_per_atom": 3.9, "centre_eV": null, "lower_mark_eV": null, "upper_mark_eV": -1.6}, "Se 4p": {"electrons_per_atom": 4.8, "centre_eV": -1.1, "lower_mark_eV": -1.9, "upper_mark_eV": -0.1}}, "shares_within_0.3_eV_of_the_valence_band_top_percent": {"Se 4p": 99, "the rest": 1}, "shares_within_0.3_eV_of_the_conduction_band_bottom_percent": {"Nb 4d": 62, "Se 4p": 27, "the rest": 11}, "shares_of_the_highest_filled_state_percent": {"Se 4p": 99, "the rest": 1}, "shares_of_the_lowest_empty_state_percent": {"Nb 4d": 65, "Se 4p": 22, "the rest": 13}}, "structure": {"cell": {"a": 7.062}, "sites": [["Na", "3c", 0, 0.5, 0.5], ["Nb", "1b", 0.5, 0.5, 0.5], ["Se", "4e", 0.3028, 0.3028, 0.3028]], "relaxed_in": "r²SCAN+rVV10", "starting_structure": "a calculated one from the Open Quantum Materials Database"}, "ground_state": {"method": "r²SCAN+rVV10", "program": "our DFT code", "energy_above_hull_meV_per_atom": 109, "magnetic_order": "none"}, "notes_on_the_results": {"notes": ["Part of Nb 4d lies far down, among the s bands, which pull its lower mark down to −6.0 eV, and can pull its centre too, which comes out at −1.79 eV, so neither is given as a value.", "The remaining notes are on the crystal's structure and ground state.", "The crystal lies 109 meV per atom above another structure of this formula, one built by analogy with a form of Na₃NbO₄, in space group C2/m."]}, "run_times": {"this_property": ["Our DFT code, r²SCAN+rVV10 single point with density of states (8 atoms, 4×4×4 k-mesh, 8×8×8 k-mesh for the density of states): 14 s on 16 vCPUs (AMD EPYC)."]}}